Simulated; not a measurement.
{"formula": "Li2Sn3Br8", "space_group": "C2/m", "property": "relaxed structure and formation energy", "method": {"name": "r²SCAN+rVV10", "program": "dft"}, "notes": ["A learned potential took the relaxation's first steps, and DFT finished it. No distortion of lower symmetry was looked for, except any that an order of spins or orbitals brings, so the crystal may be unstable against one.", "The values with spin–orbit coupling rest on a further run, with no atom moved. All the others leave it out.", "The hull is built from a list of measured and predicted phases of these elements, in the same method. Most of those were relaxed by a learned potential and then loosely by DFT, which in a few left the potential's cell as it was.", "A label such as Sn1 counts that element's sites, in the structure's order.", "The formation energy is relative to bcc Li, grey Sn and solid Br₂.", "Our list of phases has no other structure of this formula, so none was compared.", "The gap of a halide in r²SCAN+rVV10 is typically 25 to 35% too narrow, by our tests."], "structure": {"cell": {"a": 13.878, "b": 8.561, "c": 7.361, "beta": 110.79}, "sites": [["Li", "4i", 0.3365, 0, 0.8914], ["Sn", "2a", 0, 0, 0], ["Sn", "4h", 0, 0.2604, 0.5], ["Br", "4i", 0.1363, 0, 0.7631], ["Br", "4i", 0.3697, 0, 0.2584], ["Br", "8j", 0.1276, 0.2507, 0.2523]], "relaxed_in": "r²SCAN+rVV10", "before_relaxation": {"source": "a calculated one from the Alexandria database", "space_group": "C2/m", "cell": {"a": 14.208, "b": 8.744, "c": 7.487, "beta": 110.61}, "sites": [["Li", "4i", 0.3336, 0, 0.8843], ["Sn", "2a", 0, 0, 0], ["Sn", "4h", 0, 0.2624, 0.5], ["Br", "4i", 0.132, 0, 0.7569], ["Br", "4i", 0.3733, 0, 0.2551], ["Br", "8j", 0.124, 0.2507, 0.2494]]}}, "values": {"formation_energy_eV_per_atom": -1.052, "energy_above_hull_meV_per_atom": 58, "cohesive_energy_eV_per_atom": 3.01, "band_gap_eV": 2.67, "gap_is_direct": true, "least_direct_gap_eV": 2.67, "density_g_per_cm3": 4.1, "volume_Å3_per_atom": 31.44, "magnetic_order": "none", "formation_energy_with_spin_orbit_eV_per_atom": -1.042, "band_gap_with_spin_orbit_eV": 2.61, "least_direct_gap_with_spin_orbit_eV": 2.61, "dimensions_of_bonding": 3, "is_polar": false, "nearest_neighbours_Å": {"Li–Br": 2.51, "Sn–Br": 2.89}, "neighbours": {"Li": "4 Br (2 at 2.51, 1 at 2.57 and 1 at 2.60 Å) [LiBr₄, with angles of 99, 101 and 117°]", "Sn1": "6 Br (4 at 2.98 and 2 at 2.99 Å) [SnBr₆ octahedron]", "Sn2": "6 Br (2 at 2.89, 2 at 2.96 and 2 at 3.11 Å) [SnBr₆ octahedron]", "Br1": "1 Li at 2.60 Å and 3 Sn (1 at 2.99 and 2 at 3.11 Å)", "Br2": "1 Li at 2.57 Å and 2 Sn at 2.89 Å", "Br3": "1 Li at 2.51 Å and 2 Sn at 2.96 and 2.98 Å"}, "lowest_mixture_of_other_formulas": [{"formula": "SnBr2", "space_group": "Pnma", "share_of_atoms": 0.692, "formation_energy_eV_per_atom": -0.832, "structure_is_from": "the Materials Project"}, {"formula": "LiBr", "space_group": "Fm-3m", "share_of_atoms": 0.308, "formation_energy_eV_per_atom": -1.736, "structure_is_from": "the Materials Project"}], "energy_above_that_mixture_meV_per_atom": 58}, "notes_on_the_results": {"notes": ["Through its 4 Br, Li shares corners with 9 Sn. Through its 6 Br, each Sn shares edges with 4 Sn, and corners with 6 Li.", "The relaxed crystal is itself among the listed phases, one from Alexandria.", "No moments survive from a start with parallel spins.", "The band gap is direct, at the zone-boundary point k = (1, 0, 0). Here k is in the reciprocal axes of the conventional cell."], "on_the_method": {"known_error": "On compounds with a large volume per atom in our tests, it missed measured formation enthalpies by 0.06 eV per atom and volumes by 1.7% on average. Its competing phases and elements may have used any of our builds. Put on one zero, their energies agreed within 0.13 meV per atom in nine of ten, but about one magnetic run in fifty ended in another state."}}, "run_times": {"relaxation_and_ground_state": ["The learned potential PET-MAD, first guess at the structure, which DFT may not use (13 atoms): 16 s on 4 vCPUs (AMD EPYC).", "r²SCAN+rVV10 single point, 2 runs (13 atoms, 24 k-points): 12 s and 19 s (spin-polarised) on 4 vCPUs (Intel Xeon).", "r²SCAN+rVV10 single point (13 atoms, 105 k-points): 11 s on 16 vCPUs (Intel Xeon).", "r²SCAN+rVV10 relaxation (13 atoms, 24 k-points, 7 steps): 13 s on 16 vCPUs (Intel Xeon).", "r²SCAN+rVV10 single point with band energies (13 atoms, 24 k-points, bands at 77 k-points): 13 s on 16 vCPUs (Intel Xeon).", "r²SCAN+rVV10 single point with band energies (13 atoms, 24 k-points, bands at 11 k-points): 14 s on 4 vCPUs (Intel Xeon).", "r²SCAN+rVV10+SOC single point with band energies (13 atoms, 24 k-points, bands at 10 k-points): 14 s on 16 vCPUs (Intel Xeon).", "Together these used 18 vCPU-minutes."]}}